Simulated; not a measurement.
{"formula": "ZnCoGeO4", "space_group": "P4_122", "property": "electric field gradients and quadrupole couplings", "method": {"name": "r²SCAN+U (U = 2.3 eV on Co)", "program": "dft", "known_error": "In our tests on 74 crystals, none a known magnet or with a U, 83 quadrupole couplings lay typically 10% from the measured ones, but small ones can be far off, and in four salts with nearly degenerate d orbitals Fe's Mössbauer splittings were mostly 1.6 to 3 times too large."}, "notes": ["The gradients are for atoms at rest. Vzz is the tensor's principal value of largest size. A coupling is the size of eQVzz/h, for the isotope's tabulated quadrupole moment Q (Stone, IAEA, INDC(NDS)-0833, 2021). A site's number counts its element's sites in the structure's order.", "The gradients are those of the magnetic state, whose order, uneven filling of the orbitals or slight distortion can give a site a gradient or an asymmetry that the structure's symmetry forbids. Where it makes a site's atoms differ, the largest is given. An NQR line leaves out the hyperfine field of that order, which would split it.", "The remaining notes are on the crystal's structure and ground state.", "In our tests on oxides, the gap in r²SCAN with a U missed measured ones by 0.5 eV on average, and was about as often too wide as too narrow.", "r²SCAN+U can choose the wrong magnetic order, or give one to a crystal that really has none."], "caution": "The crystal's structure or ground state is in some doubt; see the notes after the results.", "values": {"sites": {"Zn": {"Vzz_1e21_V_per_m2": -2.44, "asymmetry": 0.76, "isotope": "67Zn", "quadrupole_coupling_size_MHz": 7.21, "highest_NQR_line_MHz": 1.98}, "Co": {"Vzz_1e21_V_per_m2": -2.0, "asymmetry": 0.76, "Vzz_axis": "at 72° to its shortest bond (to O)", "isotope": "59Co", "quadrupole_coupling_size_MHz": 20.3, "highest_NQR_line_MHz": 4.08}, "Ge": {"Vzz_1e21_V_per_m2": 1.31, "asymmetry": 0.62, "isotope": "73Ge", "quadrupole_coupling_size_MHz": 6.19, "highest_NQR_line_MHz": 1.0}, "O1": {"Vzz_1e21_V_per_m2": 5.9, "asymmetry": 0.42, "isotope": "17O", "quadrupole_coupling_size_MHz": 3.66, "highest_NQR_line_MHz": 1.06}, "O2": {"Vzz_1e21_V_per_m2": -5.51, "asymmetry": 0.47, "isotope": "17O", "quadrupole_coupling_size_MHz": 3.41, "highest_NQR_line_MHz": 0.983}}}, "structure": {"cell": {"a": 5.956, "c": 8.266}, "sites": [["Zn", "4a", 0, 0.2438, 0], ["Co", "4c", 0.2507, 0.2507, 0.375], ["Ge", "4b", 0.5, 0.2487, 0], ["O", "8d", 0.0348, 0.2712, 0.7468], ["O", "8d", 0.2711, 0.4812, 0.9803]], "relaxed_in": "r²SCAN+U (U = 2.3 eV on Co)", "starting_structure": "a calculated one from the Open Quantum Materials Database"}, "ground_state": {"method": "r²SCAN+U", "program": "dft", "energy_above_hull_meV_per_atom": 30, "magnetic_order": "antiferromagnetic"}, "notes_on_the_results": {"notes": ["By Löwdin's projections, Co's d orbitals hold 7.24 electrons, and dxy + dx²−y² − (dxz + dyz)/2 − dz² is −0.09, with z along the axis of Vzz. These counts move charge from anions to cations, so they compare only between sites with like neighbours, and to about 0.03 electron. A positive imbalance makes Vzz more positive, but uneven p orbitals, which aren't counted, often outweigh it.", "The remaining notes are on the crystal's structure and ground state.", "The crystal lies 30 meV per atom above another structure of this formula, one from OQMD in space group P4_122 too but with its atoms arranged differently.", "The electrons with a U may settle in several states, and this is the lowest that a search found in this cell."]}, "run_times": {"this_property": ["r²SCAN+U single point with electric field gradients (56 atoms, 96 k-points, spin-polarised): 5.8 min on 16 vCPUs (Intel Xeon).", "r²SCAN+U single point (56 atoms, 96 k-points, spin-polarised): 6.8 min on 16 vCPUs (Intel Xeon).", "Together these used 3.4 vCPU-hours."]}}